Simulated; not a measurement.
{"material": "A free film of α-PbO₂-type (Pbcn) SnO2 with (001) faces, 5 layers of cations thick, at its crystal's own lattice, bare", "series": ["A free film of a compound in the phase α-PbO₂-type (Pbcn) with (001) faces, 5 layers of cations thick, at its crystal's own lattice, bare. What changes is the compound.", "A free film of α-PbO₂-type (Pbcn) SnO2 with (001) faces, at its crystal's own lattice, bare. What changes is the thickness."], "method": "Plane-wave PAW DFT in VASP 6.6.1, with static nuclei and a 600 eV cutoff, on a neutral periodic film of Sn10O20 with 14 Å of vacuum and a dipole correction. It was cut from the crystal's r²SCAN+rVV10 structure (indexed on a cell of 4.724, 5.730 and 5.230 Å at 90.0°, 90.0° and 90.0°), with a face of 4.724 × 5.730 Å at 90.0°. Energies are on a 2×3 k-mesh that is shifted off Γ. Levels are on a 4×4 one with Γ, which can miss a band's edge, and so are HSE06's energies, as differences from r²SCAN+rVV10's. One-shot HSE06 is HSE06's energy and levels on r²SCAN+rVV10's orbitals, without self-consistency. There is no vibrational energy, substrate or electrode. The learned potential PET-MAD, with an electrostatic term of ours, relaxed 240 arrangements of a face on 1 cut between the layers of cations, with the inside held, and then 16 whole films. It also relaxed 9 starts made from the forms that like films take at another thickness or strain, in a smaller cell or in a like compound. With steps from PET-MAD, r²SCAN+rVV10 relaxed 4 structures, and this is the lowest that keeps the phase. The others ended +0.07, +0.14 and +0.14 eV from it. No larger cell was searched, and no other phase unless this film or a like one fell into it. Every atom was free, with no symmetry. The other functionals' values are single points on that structure and on its crystal's. By our own marks, a film keeps its phase if at most a twentieth of its middle layers' bonds break, as few are new, and as vectors they lie within 0.35 Å of the crystal's on average. A bond that moves by over 1.2 Å counts as broken.", "known_errors": ["r²SCAN+rVV10's bare surface energies, as means over Wulff shapes, against 17 measured on oxides, nearly all by calorimetry on powders: 28% off on average (our mark is 25%), and 7 are too large in size; the changes between them are 79% off (mark 50%), and 37 of 49 go the right way. This missed our marks. The measurements disagree too: monoclinic ZrO2 has 3.45 J/m² by its heat of solution (Radha et al., 2009), and 1.93 by that of adsorbing water (Drazin and Castro, 2015).", "r²SCAN+rVV10's shifts of the outer atoms, against 18 from diffraction on TiO2, Al2O3, MgO and ZnO: 64% off on average (our mark is 40%), and 12 are too large in size; 16 of 18 have the right sign. This missed our marks.", "The crystals' ionisation energies in HSE06, one-shot or self-consistent, against 9 from photoemission on oxides and GaN: 7% off on average (our mark is 10%), and 3 are too large in size; the changes between them are 71% off (mark 50%), and 24 of 27 go the right way. This missed our marks.", "A search with twice the effort, from another seed, found a lower form, by over 0.02 J/m², in 0 of 40 bare films that keep their phase. The largest gain was 0.00 J/m², or 0% of their mean surface energy.", "The records give the forms so found, but a film with no such start may have missed as much.", "In PBEsol, Quantum ESPRESSO's energies for each area differ from VASP's by 1.1% on average, in 82 of our bare films.", "On average over the 16 of our bare SnO2 films that had both, one-shot HSE06 differs from self-consistent HSE06 by 1.1% in the energy for each area, +0.05 eV (+0.6%) in the ionisation energy and +0.01 eV (+0.5%) in the gap."], "thickness_at_the_crystal's_density_nm": 1.31, "r²SCAN+rVV10_phase": "Of the 24 bonds that its middle has as cut, it has broken 0, and it has made 0 new. As vectors they lie 0.09 Å from the crystal's. The coordination there is 6.0. So it keeps its phase.", "energies": {"about": "The film's energy over that of its crystal, for the area of its two faces, so it's their mean.", "surface_energy_J_per_m2": {"r²SCAN+rVV10": 1.899, "r²SCAN": 1.667, "PBEsol": 1.517, "LDA": 1.776, "one-shot HSE06": 1.563, "spread_as_percent_of_the_main_value": 20}, "the_compound's_usual_phase": "rutile (P4₂/mnm)", "the_film's_energy_over_that_phase's_crystal_meV_per_cation": {"r²SCAN+rVV10": 683.1, "r²SCAN": 613.8, "PBEsol": 555.1, "LDA": 636.9, "one-shot HSE06": 587.6}, "its_own_crystal's_part_of_that_meV_per_cation": {"r²SCAN+rVV10": 41.3, "r²SCAN": 50.4, "PBEsol": 42.4, "LDA": 36.8, "one-shot HSE06": 59.5}}, "r²SCAN+rVV10_stress": {"about": "The film's stress beyond its crystal's, as the mean of its two faces. It's positive where a face would shrink, and x is along the cell's first axis.", "surface_stress_N_per_m": {"xx": 3.04, "yy": 2.71, "xy": 0.0}}, "levels_eV": {"the_top's_vacuum_over_the_bottom's": {"r²SCAN+rVV10": 0.0, "r²SCAN": 0.0, "PBEsol": 0.0, "LDA": 0.0}, "about_the_edges": "Against the vacuum beside each face. The film's own edges are its last filled and first empty levels, wherever in the film they lie. The crystal's edges are those of the bulk, placed by the mean potential at the middle layers' cations, so they leave out surface states and confinement.", "the_film's_own_edges": {"r²SCAN+rVV10": {"top": {"ionisation_energy": 7.53, "electron_affinity": 6.31}, "bottom": {"ionisation_energy": 7.53, "electron_affinity": 6.31}, "gap": 1.22}, "one-shot HSE06": {"top": {"ionisation_energy": 8.39, "electron_affinity": 6.13}, "bottom": {"ionisation_energy": 8.39, "electron_affinity": 6.14}, "gap": 2.25}}, "the_crystal's_edges": {"r²SCAN+rVV10": {"top": {"ionisation_energy": 8.24, "electron_affinity": 6.14}, "bottom": {"ionisation_energy": 8.24, "electron_affinity": 6.14}, "gap": 2.1}, "one-shot HSE06": {"top": {"ionisation_energy": 9.09, "electron_affinity": 5.92}, "bottom": {"ionisation_energy": 9.09, "electron_affinity": 5.92}, "gap": 3.17}}}, "r²SCAN+rVV10_structure": {"about": "Coordinations are Hoppe's effective ones, with their weighted bond lengths. An anion's charge is Bader's, with its hydrogens'. A face's anions are those down to 1.2 Å under its outer layer of cations.", "space_group_within_0.05_A": "Pnc2", "its_cut_leaves_two_like_faces": true, "the_crystal": {"coordination": 6.0, "bond_A": 2.063, "bader_charge_e": 2.59, "anions": ["8 O on 3 cations at 2.07 Å, -1.30 e"]}, "layers_of_cations_from_the_top": {"coordination": [4.8, 6.0, 6.0, 6.0, 4.8], "bond_A": [2.041, 2.063, 2.061, 2.063, 2.042], "bader_charge_e": [2.47, 2.59, 2.59, 2.59, 2.47]}, "spacings_between_them_A": [2.631, 2.651, 2.651, 2.631], "their_changes_from_the_crystal's_percent": [0.6, 1.4, 1.4, 0.6], "each_face's_anions_and_any_foreign_ones_inside": {"top": ["2 O on 2 cations at 1.99 Å, -1.20 e", "2 O on 3 cations at 2.13 Å, -1.26 e"], "bottom": ["2 O on 2 cations at 1.99 Å, -1.20 e", "2 O on 3 cations at 2.13 Å, -1.26 e"]}, "cell_A": [[4.724, 0.0, 0.0], [0.0, 5.73, 0.0], [0.0, 0.0, 26.3]], "fractional_positions": {"O": "0.1920 0.2487 0.7347; 0.3140 0.7486 0.7347; 0.6991 0.3237 0.6731; 0.8068 0.8238 0.6731; 0.2969 0.0685 0.6304; 0.2090 0.5685 0.6304; 0.7911 0.1273 0.5682; 0.7148 0.6273 0.5682; 0.2271 0.8924 0.5332; 0.2789 0.3924 0.5332; 0.7789 0.8924 0.4668; 0.7271 0.3924 0.4668; 0.2149 0.1272 0.4318; 0.2911 0.6272 0.4318; 0.7090 0.0684 0.3696; 0.7969 0.5685 0.3696; 0.3067 0.3236 0.3269; 0.1991 0.8236 0.3269; 0.8137 0.2486 0.2653; 0.6920 0.7486 0.2653", "Sn": "0.4641 0.0295 0.7008; 0.0417 0.5295 0.7008; 0.9985 0.8502 0.6008; 0.5075 0.3502 0.6008; 0.0029 0.1683 0.5000; 0.5029 0.6683 0.5000; 0.4985 0.3502 0.3992; 0.0075 0.8502 0.3992; 0.5416 0.0294 0.2992; 0.9641 0.5294 0.2992"}}, "run_times": ["a crystal's r²SCAN+rVV10 relaxation in VASP, with steps from PET-MAD, 2 runs (6 to 12 atoms): 398 to 861 s each on 16 vCPUs (AMD EPYC).", "a search of the faces with the learned potential PET-MAD, 2 runs (30 atoms): 92 to 170 s each on 16 vCPUs (AMD EPYC, Intel Xeon).", "a film's r²SCAN+rVV10 relaxation in VASP, with steps from PET-MAD, 4 runs (30 atoms): 744 to 1,275 s each on 16 vCPUs (AMD EPYC, Intel Xeon).", "relaxations with the learned potential PET-MAD (30 atoms): 34 s on 8 vCPUs (AMD EPYC).", "a film's single points in VASP, in r²SCAN+rVV10, r²SCAN, PBEsol and the LDA, with Bader's charges by critic2 (30 atoms): 1,143 s on 16 vCPUs (AMD EPYC).", "a film's one-shot HSE06 single point in VASP, after one in r²SCAN+rVV10 (30 atoms): 1,085 s on 16 vCPUs (Intel Xeon).", "a crystal's single points in VASP, in r²SCAN+rVV10, r²SCAN, PBEsol and the LDA, with Bader's charges by critic2, 3 runs (6 to 12 atoms): 265 to 864 s each on 16 vCPUs (AMD EPYC, Intel Xeon).", "a crystal's one-shot HSE06 single point in VASP, after one in r²SCAN+rVV10, 3 runs (6 to 12 atoms): 343 to 1,711 s each on 16 vCPUs (AMD EPYC, Intel Xeon)."]}